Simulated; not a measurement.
{"material": "amorphous SiO₂/largely crystalline HfO₂ with an oxide layer of Nb, at 10.9×10¹⁴ cations/cm²", "family": "thinner and thicker dipole layers between amorphous silica and largely crystalline hafnia", "design": {"dopant": "Nb", "codopant": null, "share": 50, "cations": 12}, "added_cations_1e14_per_cm2": {"Nb": 10.88}, "method": "Learned potentials made this structure. NEP89 quenched the two films, and PET-MAD relaxed them, and then, with every mass set to 25 u, melted the middle of the stack at 5000 K, held it at 3200 K for 4.5 ps, cooled it to 1400 K in 9 ps and then to 100 K, and relaxed it. r²SCAN at 500 eV (PAW, Γ point, dipole correction) then relaxed it for up to 12 steps, towards 0.12 eV/Å. Atoms tagged 0 stayed where the potentials put them, and those tagged 2 moved as one body. The undoped stacks' and crystalline oxides' values were calculated beforehand in the DFT code, with the same PAW files. A threshold shift is the vacuum step of a blank, which is the same stack with a layer of HfO₂, less this stack's. The blank's layer has as many cations as this one. What HSE06 adds to the blank is taken from a blank with eight. No cell was tested for whether bonds still join the silica to the hafnia.", "check_against_measurements": "At this dose the method failed its check. With La, Al and Y, mean shifts from the blank were 0.37 V off, where predicting no shift gives 0.29, though the three came out in the measured order. From the stack with no layer, which wasn't the check's zero, they were 0.20 V off. The measured values were interpolated or scaled from other doses, and the other elements and quantities are unchecked at this one. No measured shift was compared for Nb.", "limits": "There is no silicon channel, gate metal or fixed charge, and the layer was put at the interface by hand. The potentials have no explicit long-range electrostatics. PET-MAD's energies favour large dipoles more than r²SCAN's do, so it probably exaggerates differences between layers. The slab's free faces can set its gap. The melt's height is fixed by an assumed volume for each oxide, which the added thickness mostly repeats.", "note": "This is one small glass. Its step scatters from glass to glass by 0.6 to 1.2 V, depending on the layer, so only the mean of many is a prediction. A state's shares are as the DFT code divides it among the atoms, and another division would give other shares.", "zero_of_the_shifts": "The blank only adds HfO₂ to HfO₂, which should shift nothing, yet its vacuum step lies 0.41 ± 0.05 V from that of the stack with no layer, for an unknown cause. So the zero of these shifts is unsure by about that much, and those from the blank were mostly more negative than the measured ones.", "threshold_shift_of_all_cells_V": {"mean": -0.447, "standard_error": 0.063, "cells": 127, "mean_from_the_stack_with_no_layer": -0.03}, "r2SCAN": {"vacuum_step_hafnia_less_silica_eV": -1.339, "slab_gap_eV": 3.293, "highest_filled_state_shares": {"O": 0.95, "Si": 0.0, "Hf": 0.05, "Nb": 0.0}, "lowest_empty_state_shares": {"O": 0.33, "Si": 0.0, "Hf": 0.04, "Nb": 0.62}, "threshold_shift_V": -0.643, "largest_force_left_eV_per_angstrom": 0.495, "dopants": {"Nb": {"effective_coordination_number": 4.7, "oxygen_bond_angstrom": 1.912, "share_of_its_oxygens_on_Si": 0.19, "share_of_its_oxygens_on_Hf": 0.4}}, "Si_O_Si_bridges": 44, "oxygens_on_one_Si": 8, "O_O_bonds": 0}, "structure_from_the_learned_potentials": {"cell_angstrom": [10.5, 10.5, 31.0], "elements": "O O O O Si O Si O O O O O Si O O Si Si Si O Si Si O O O Si O Si O O Si O O O Si O O O O O Si Si O O Si O O O O O Si Si O O O O O O Si Si O Si O O O Si Si O O Si O O Si O O Hf Hf O O O O O O O O O Hf Hf O Hf O Hf Hf Hf Hf O O Hf O Hf O O O O O O O O Hf Hf O Hf Hf Hf O O O Hf O O O O O O Hf O Hf O O O O O O Hf Hf O O O Hf O O O O Hf Hf O O Nb O O O O O Nb O Nb Nb Nb Nb Nb Nb O Nb Nb O O O O Nb O O O O O O O O Nb O O O O O O O O O", "tags": "101100001101111010111001000011101101111100010001011101000000111001010010112112121122211212111222212212111212222211222221211211111212212111122212111111111111111111111111111111111111111111", "positions_angstrom": [[4.598, 8.731, 9.107], [8.443, 6.073, 7.644], [4.309, 3.774, 14.595], [2.872, 10.188, 13.478], [9.724, 2.888, 8.126], [2.887, 0.908, 7.83], [4.263, 3.494, 6.798], [10.034, 6.24, 5.634], [0.417, 9.19, 10.138], [0.234, 1.639, 11.625], [4.219, 4.968, 6.131], [9.062, 8.174, 11.941], [3.459, 1.81, 9.059], [4.145, 6.767, 10.593], [10.05, 6.271, 10.466], [7.697, 0.242, 5.655], [1.502, 2.618, 11.466], [8.454, 5.959, 6.011], [8.311, 2.814, 11.633], [0.42, 5.027, 9.953], [2.865, 5.935, 11.084], [3.634, 6.554, 7.993], [2.22, 6.694, 5.829], [8.839, 0.146, 11.212], [1.938, 1.7, 6.744], [7.77, 4.581, 5.421], [6.352, 8.117, 5.915], [4.83, 7.526, 5.771], [7.524, 4.523, 9.829], [5.211, 9.931, 10.013], [4.256, 6.518, 16.0], [3.028, 2.708, 6.042], [8.908, 8.778, 8.693], [7.422, 5.922, 8.951], [8.655, 2.882, 6.938], [9.285, 1.924, 9.348], [6.018, 4.032, 12.118], [2.418, 8.856, 22.213], [2.349, 2.151, 10.166], [9.261, 1.692, 10.949], [7.491, 9.409, 8.298], [9.236, 10.458, 5.212], [0.541, 7.594, 7.729], [9.924, 9.467, 11.449], [6.641, 9.567, 5.183], [3.904, 3.24, 8.39], [10.012, 4.357, 8.76], [6.767, 9.949, 9.615], [6.643, 8.289, 7.498], [4.633, 7.101, 9.1], [7.457, 4.178, 11.438], [10.019, 10.085, 15.459], [7.672, 0.173, 7.29], [1.536, 8.062, 14.6], [0.144, 10.117, 7.497], [0.609, 8.67, 5.328], [5.844, 3.1, 6.627], [0.024, 8.908, 8.577], [0.727, 7.261, 6.129], [7.322, 1.73, 5.103], [8.75, 6.78, 11.23], [0.682, 3.998, 11.175], [1.897, 5.674, 9.785], [1.306, 0.767, 5.572], [0.179, 10.134, 5.866], [1.449, 6.603, 13.777], [0.671, 2.4, 7.545], [5.873, 6.14, 8.632], [3.73, 6.478, 6.395], [7.495, 7.1, 5.369], [4.63, 0.909, 9.694], [7.357, 3.101, 6.01], [5.04, 7.334, 20.271], [10.408, 5.192, 22.252], [7.474, 7.014, 25.469], [1.435, 3.496, 21.842], [10.366, 10.428, 20.314], [8.622, 1.764, 25.896], [7.698, 5.165, 21.914], [8.948, 3.516, 24.084], [10.342, 1.77, 22.159], [5.096, 10.304, 20.301], [3.372, 5.261, 25.894], [0.974, 3.512, 23.891], [0.935, 8.764, 25.849], [1.191, 0.04, 21.787], [6.332, 3.688, 18.4], [8.623, 8.762, 25.897], [6.428, 3.492, 21.602], [6.222, 3.516, 23.884], [1.255, 7.074, 21.833], [3.887, 1.587, 20.419], [9.286, 5.157, 20.551], [7.474, 3.514, 25.47], [3.378, 8.768, 25.893], [6.181, 8.766, 25.838], [4.814, 8.766, 24.363], [7.707, 4.927, 17.657], [10.065, 8.765, 24.374], [3.377, 1.765, 25.893], [5.154, 0.796, 15.067], [3.693, 3.514, 24.076], [10.343, 8.79, 22.252], [1.923, 0.736, 15.631], [7.897, 10.457, 20.244], [3.698, 7.015, 24.084], [4.717, 4.18, 17.281], [4.813, 1.766, 24.363], [7.477, 0.013, 25.47], [0.933, 1.766, 25.851], [10.065, 1.765, 24.376], [2.227, 3.513, 25.473], [9.076, 1.625, 20.426], [9.111, 8.602, 18.38], [8.946, 7.018, 24.078], [6.177, 5.265, 25.841], [2.227, 7.014, 25.474], [6.224, 7.013, 23.882], [0.976, 7.017, 23.89], [2.412, 1.715, 21.918], [3.697, 0.017, 24.077], [5.607, 2.483, 19.921], [2.614, 5.486, 18.6], [2.232, 0.014, 25.475], [5.729, 4.92, 19.95], [6.488, 6.783, 21.628], [7.61, 1.789, 21.905], [10.366, 7.011, 20.443], [5.033, 1.746, 22.192], [0.929, 5.269, 25.842], [1.895, 3.905, 16.693], [8.619, 5.267, 25.893], [4.811, 5.264, 24.365], [3.797, 5.546, 20.31], [6.181, 1.767, 25.837], [5.043, 8.817, 22.3], [5.039, 5.266, 22.228], [9.118, 8.718, 20.52], [2.918, 3.495, 20.14], [8.95, 0.014, 24.084], [0.976, 0.013, 23.894], [6.225, 0.014, 23.884], [6.515, 10.491, 21.747], [10.061, 5.268, 24.369], [4.976, 9.118, 16.856], [0.208, 3.526, 20.241], [1.09, 9.853, 14.445], [8.055, 3.462, 20.001], [2.392, 5.33, 21.828], [2.641, 7.354, 20.301], [2.633, 10.359, 20.173], [10.239, 5.218, 18.498], [2.076, 0.704, 17.499], [0.344, 9.799, 12.744], [4.645, 10.314, 13.322], [3.458, 4.733, 16.004], [9.231, 10.169, 17.286], [4.313, 3.312, 12.789], [5.627, 0.468, 16.79], [8.398, 6.617, 17.811], [10.383, 6.282, 13.597], [1.314, 4.181, 18.519], [5.63, 7.697, 15.759], [5.332, 8.784, 14.197], [3.974, 0.908, 17.946], [6.503, 1.974, 17.413], [2.245, 5.554, 14.669], [8.696, 5.876, 14.505], [8.173, 5.544, 12.193], [1.344, 2.124, 18.377], [7.444, 10.144, 16.643], [8.543, 4.198, 14.782], [2.468, 2.571, 12.75], [0.893, 9.862, 17.715], [7.996, 6.753, 19.872], [6.86, 7.413, 17.254], [3.806, 8.833, 20.823], [7.542, 8.56, 21.824], [5.019, 9.628, 11.583], [5.0, 1.598, 12.593], [2.123, 6.732, 12.293], [9.205, 1.2, 18.227], [3.482, 4.546, 11.599], [6.974, 6.732, 14.705], [7.634, 7.048, 10.106], [9.329, 6.678, 16.168]]}, "structure_after_r2SCAN": {"cell_angstrom": [10.5, 10.5, 31.0], "elements": "O O O O Si O Si O O O O O Si O O Si Si Si O Si Si O O O Si O Si O O Si O O O Si O O O O O Si Si O O Si O O O O O Si Si O O O O O O Si Si O Si O O O Si Si O O Si O O Si O O Hf Hf O O O O O O O O O Hf Hf O Hf O Hf Hf Hf Hf O O Hf O Hf O O O O O O O O Hf Hf O Hf Hf Hf O O O Hf O O O O O O Hf O Hf O O O O O O Hf Hf O O O Hf O O O O Hf Hf O O Nb O O O O O Nb O Nb Nb Nb Nb Nb Nb O Nb Nb O O O O Nb O O O O O O O O Nb O O O O O O O O O", "tags": "101100001101111010111001000011101101111100010001011101000000111001010010112112121122211212111222212212111212222211222221211211111212212111122212111111111111111111111111111111111111111111", "positions_angstrom": [[4.599, 8.688, 9.14], [8.443, 6.073, 7.644], [4.453, 3.579, 14.498], [2.923, 10.18, 13.271], [9.724, 2.888, 8.126], [2.887, 0.908, 7.83], [4.263, 3.494, 6.798], [10.034, 6.24, 5.634], [0.448, 9.137, 10.131], [0.262, 1.556, 11.659], [4.219, 4.968, 6.131], [9.126, 8.074, 11.966], [3.458, 1.8, 9.063], [4.186, 6.652, 10.591], [10.157, 6.249, 10.457], [7.697, 0.242, 5.655], [1.52, 2.545, 11.472], [8.454, 5.959, 6.011], [8.34, 2.715, 11.595], [0.47, 4.962, 9.952], [3.027, 5.623, 11.016], [3.634, 6.554, 7.993], [2.22, 6.694, 5.829], [8.902, 0.049, 11.224], [1.938, 1.7, 6.744], [7.77, 4.581, 5.421], [6.352, 8.117, 5.915], [4.83, 7.526, 5.771], [7.525, 4.461, 9.793], [5.225, 9.902, 10.015], [4.388, 6.148, 15.987], [3.028, 2.708, 6.042], [8.908, 8.781, 8.697], [7.433, 5.878, 8.942], [8.655, 2.882, 6.938], [9.333, 1.88, 9.34], [6.12, 3.967, 12.144], [2.83, 8.178, 21.914], [2.309, 2.07, 10.142], [9.311, 1.596, 10.938], [7.491, 9.409, 8.298], [9.236, 10.458, 5.212], [0.541, 7.594, 7.729], [10.002, 9.38, 11.484], [6.641, 9.567, 5.183], [3.904, 3.24, 8.39], [10.012, 4.357, 8.76], [6.772, 9.965, 9.603], [6.643, 8.289, 7.498], [4.646, 7.06, 9.107], [7.515, 4.09, 11.397], [10.314, 9.841, 15.396], [7.672, 0.173, 7.29], [1.765, 7.7, 14.466], [0.144, 10.117, 7.497], [0.609, 8.67, 5.328], [5.844, 3.1, 6.627], [0.024, 8.908, 8.577], [0.727, 7.261, 6.129], [7.322, 1.73, 5.103], [8.828, 6.714, 11.193], [0.674, 3.912, 11.165], [1.976, 5.512, 9.757], [1.306, 0.767, 5.572], [0.179, 10.134, 5.866], [1.62, 6.155, 13.837], [0.671, 2.4, 7.545], [5.892, 6.121, 8.613], [3.73, 6.478, 6.395], [7.495, 7.1, 5.369], [4.607, 0.872, 9.719], [7.357, 3.101, 6.01], [5.434, 6.665, 20.035], [10.813, 4.499, 21.998], [7.895, 6.31, 25.252], [1.84, 2.771, 21.631], [10.743, 9.761, 20.145], [9.042, 1.06, 25.68], [8.11, 4.51, 21.723], [9.369, 2.812, 23.867], [10.785, 1.074, 21.995], [5.473, 9.63, 20.107], [3.792, 4.556, 25.677], [1.395, 2.807, 23.674], [1.356, 8.06, 25.632], [1.585, -0.656, 21.572], [6.758, 3.154, 18.174], [9.044, 8.058, 25.68], [6.852, 2.83, 21.411], [6.643, 2.812, 23.667], [1.639, 6.37, 21.59], [4.353, 0.939, 20.092], [9.673, 4.483, 20.301], [7.895, 2.81, 25.253], [3.798, 8.064, 25.676], [6.602, 8.062, 25.621], [5.234, 8.062, 24.146], [8.204, 4.38, 17.62], [10.486, 8.061, 24.158], [3.797, 1.061, 25.676], [5.462, 0.391, 15.0], [4.114, 2.81, 23.859], [10.766, 8.083, 22.043], [2.516, -0.197, 15.796], [8.277, 9.814, 20.092], [4.118, 6.311, 23.867], [5.167, 3.686, 17.062], [5.234, 1.062, 24.146], [7.898, -0.691, 25.253], [1.353, 1.062, 25.634], [10.486, 1.061, 24.159], [2.648, 2.809, 25.257], [9.472, 0.989, 20.276], [9.278, 8.034, 18.265], [9.367, 6.313, 23.862], [6.597, 4.561, 25.624], [2.648, 6.31, 25.257], [6.644, 6.309, 23.665], [1.396, 6.313, 23.673], [2.828, 0.976, 21.558], [4.117, -0.687, 23.86], [6.036, 1.887, 19.715], [3.052, 4.764, 18.222], [2.652, -0.69, 25.258], [6.146, 4.307, 19.766], [6.886, 6.107, 21.434], [8.027, 1.136, 21.748], [10.754, 6.348, 20.193], [5.456, 1.06, 21.962], [1.35, 4.565, 25.625], [2.238, 3.079, 16.543], [9.04, 4.563, 25.676], [5.231, 4.56, 24.148], [4.19, 4.849, 20.086], [6.602, 1.063, 25.62], [5.423, 8.107, 22.07], [5.43, 4.585, 22.01], [9.471, 8.055, 20.367], [3.29, 2.855, 19.868], [9.37, -0.69, 23.867], [1.396, -0.691, 23.677], [6.645, -0.69, 23.667], [6.9, 9.85, 21.561], [10.482, 4.564, 24.152], [5.129, 8.726, 16.855], [0.587, 2.751, 20.068], [1.405, 9.496, 14.399], [8.459, 2.804, 19.838], [2.788, 4.619, 21.599], [3.037, 6.615, 20.061], [3.007, 9.572, 19.715], [10.761, 4.433, 18.32], [2.456, -0.288, 17.704], [0.461, 9.602, 12.756], [4.72, 10.095, 13.315], [3.648, 4.31, 16.089], [9.503, 9.628, 17.142], [4.419, 3.131, 12.708], [5.953, 0.034, 16.723], [8.475, 6.223, 17.684], [10.553, 5.924, 13.577], [1.731, 3.366, 18.347], [5.674, 7.368, 15.642], [5.063, 8.405, 14.129], [4.427, 0.521, 17.943], [7.022, 1.444, 17.228], [2.274, 5.178, 14.918], [8.779, 5.662, 14.363], [8.279, 5.441, 12.124], [1.75, 1.261, 18.281], [7.669, 9.522, 16.537], [8.478, 4.009, 14.652], [2.49, 2.572, 12.75], [1.002, 9.128, 17.626], [8.349, 6.155, 19.769], [6.86, 6.802, 17.206], [4.238, 8.116, 20.562], [7.917, 7.908, 21.671], [5.15, 9.504, 11.57], [5.057, 1.422, 12.604], [2.386, 6.16, 12.404], [9.535, 0.634, 18.104], [3.715, 4.197, 11.253], [7.106, 6.631, 14.571], [7.69, 6.987, 10.099], [9.418, 6.39, 16.058]]}, "run_times": ["melt and quench of 2 cells with the learned potential PET-MAD, 64 runs (186 atoms): 3,165 to 6,610 s each on 4 vCPUs (AMD EPYC, Intel Xeon).", "r²SCAN relaxation, 128 runs (186 atoms): 113 to 1,153 s each on 16 vCPUs (AMD EPYC, Intel Xeon).", "HSE06 single point, 4 runs (186 atoms): 591 to 1,228 s each on 16 vCPUs (AMD EPYC, Intel Xeon)."]}